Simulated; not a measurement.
{"formula": "Na5Al3F14", "space_group": "P4/mnc", "property": "relaxed structure and ground state", "method": {"name": "revPBE", "program": "dft", "in_general": "The crystal is relaxed with density functional theory in a plane-wave PAW code, using revPBE, a GGA functional, with spin. DFT starts from a learned potential's guess (PET-MAD or PET-OMat) where that lies near the starting structure, and from the starting structure too where the guess goes far. A few collinear magnetic orders are tried wherever a moment survives, and the relaxation keeps the starting symmetry unless such an order lowers it. All this is at 0 K, for perfectly ordered crystals, without zero-point energy, spin–orbit coupling, a Hubbard U or long-range dispersion forces."}, "structure": {"cell": {"a": 7.274, "c": 10.776}, "sites": [["Na", "2a", 0, 0, 0], ["Na", "8g", 0.2302, 0.7302, 0.25], ["Al", "2b", 0, 0, 0.5], ["Al", "4c", 0, 0.5, 0], ["F", "4e", 0, 0, 0.3312], ["F", "8h", 0.2521, 0.5503, 0], ["F", "16i", 0.0273, 0.3214, 0.1187]], "relaxed_in": "revPBE", "starting_structure": "a measured one from the Crystallography Open Database", "before_relaxation": {"space_group": "P4/mnc", "cell": {"a": 7.014, "c": 10.402}, "sites": [["Na", "2a", 0, 0, 0], ["Na", "8g", 0.2232, 0.7232, 0.25], ["Al", "2b", 0, 0, 0.5], ["Al", "4c", 0, 0.5, 0], ["F", "4e", 0, 0, 0.3289], ["F", "8h", 0.2523, 0.5642, 0], ["F", "16i", 0.0364, 0.3206, 0.1198]]}}, "values": {"volume_Å3_per_atom": 12.96, "density_g_per_cm3": 2.69, "formation_energy_eV_per_atom": -3.118, "band_gap_eV": 6.54, "least_direct_gap_eV": 6.57, "magnetic_order": "none"}, "measured": ["Measured at an unlisted temperature: a = 7.014 Å and c = 10.402 Å (Jacoboni et al., Journal of Solid State Chemistry, 1981; COD 9012139). The relaxed volume is 11.4% larger. In the measured cell, the relaxed fractional coordinates put every atom within 0.10 Å of its measured place."], "notes_on_the_results": {"notes": ["Relaxed Na₅Al₃F₁₄: space group P4/mnc, 44 atoms in the primitive cell, 12.96 Å³ per atom, 2.69 g/cm³", "Neighbours: Na1 has 8 F at 2.67 Å [distorted NaF₈ cube]. Na2 has 8 F (4 at 2.36 to 2.38 and 4 at 2.72 to 3.00 Å) [4 more F at 3.56 to 3.61 Å]. Al1 and Al2 have 6 F at 1.82 to 1.87 Å [AlF₆ octahedron]. F1 has 1 Al at 1.82 Å and 4 Na at 2.72 Å. F2 has 2 Al at 1.84 and 1.87 Å (157° apart) and 2 Na at 3.00 Å. F3 has 1 Al at 1.83 Å and 3 Na (1 at 2.36, 1 at 2.38 and 1 at 2.67 Å). The shortest Na–Al distance is 3.59 Å, Al–Al 3.64 Å and Na–Na 3.65 Å.", "Formation energy: −3.118 eV per atom, from bcc Na (space group Im-3m), fcc Al (space group Fm-3m) and F₂ molecules.", "Magnetism: no moments survive from a start with parallel spins.", "Band gap (revPBE): 6.54 eV, indirect, from M to Γ. The least direct gap is 6.57 eV, at Γ."]}, "run_times": {"this_calculation": ["The learned potential PET-MAD, first guess at the structure, which DFT may not use (44 atoms): 10 s on 4 vCPUs (Intel Xeon).", "revPBE single point, 2 runs (44 atoms): 16 s (64 k-points) and 28 s (36 k-points, spin-polarised) on 4 vCPUs (AMD EPYC).", "revPBE relaxation (44 atoms, 36 k-points, 8 steps): 15 s on 16 vCPUs (Intel Xeon).", "revPBE single point with band energies (44 atoms, 36 k-points, bands at 29 k-points): 19 s on 16 vCPUs (Intel Xeon).", "revPBE single point with band energies (44 atoms, 36 k-points, bands at 6 k-points): 12 s on 4 vCPUs (AMD EPYC).", "Together these used 13 vCPU-minutes."]}}